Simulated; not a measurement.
{"formula": "Ba2GdAmO6", "space_group": "Fm-3m", "property": "refractive index and optical absorption", "method": {"name": "r²SCAN by independent particles, moved to HSE06's gap, without excitons, local fields, phonons or spin–orbit coupling", "program": "dft", "known_error": "We have no test on magnets, and in our tests on 54 other crystals with direct gaps over 1.2 eV, it missed the refractive index measured below the gap by 3% on average."}, "notes": ["Spin–orbit coupling, which is left out, splits a partly filled f shell, and may change the gap and this spectrum markedly.", "The onsets share the error of HSE06's gap. We have no test on such magnets, and in our tests on four magnetic dioxides of actinides HSE06 missed the measured gap by 0.3 eV on average.", "The remaining notes are on the crystal's structure and ground state.", "Nearly all the compounds of Am from which the hull is built are copies of like elements' compounds, so a missing competing phase is likelier than usual.", "A partly filled 5f shell has several states in r²SCAN, and a calculation can end in one that is up to 0.1 eV per atom above the lowest, with another gap and another ranking of the magnetic orders. In our tests against measurement, r²SCAN bound trivalent americium too weakly, by about 0.8 eV for each Am atom, and tetravalent by 0.4. So it can make americium divalent where it really isn't.", "r²SCAN puts the filled 5f levels of americium too high and the empty ones too low, so the real gap may be much wider than r²SCAN's, as it was by 1.5 to 2 eV in our tests of three dioxides.", "With spin–orbit coupling a gap in r²SCAN is usually too narrow, so it needn't be nearer the real one than the gap without.", "r²SCAN can choose the wrong magnetic order, or give one to a crystal that really has none."], "caution": "Some of these results are doubtful; see the notes after them.", "structure": {"cell": {"a": 8.731}, "sites": [["Ba", "8c", 0.25, 0.25, 0.25], ["Gd", "4a", 0, 0, 0], ["Am", "4b", 0.5, 0.5, 0.5], ["O", "24e", 0.2575, 0, 0]], "relaxed_in": "r²SCAN", "starting_structure": "a guess, made by putting other elements into another crystal's structure, with its cell estimated from like compounds, by learned potentials and a fit to DFT's volumes"}, "values": {"refractive_index_at_long_wavelengths": 2.1, "electronic_permittivity": 4.4, "refractive_index_at_589_nm": 2.17, "abbe_number": 21, "onset_of_direct_absorption_at_1_per_μm_eV": 3.44, "onset_above_band_gap_eV": 0.09, "onset_of_direct_absorption_at_10_per_μm_eV": 4.22, "direct_absorption_at_589_nm_per_μm": 0, "efficiency_of_an_ideal_solar_cell_0.5_μm_thick_by_direct_absorption_percent": 1.0}, "ground_state": {"method": "r²SCAN", "program": "dft", "energy_above_hull_meV_per_atom": 0, "magnetic_order": "antiferromagnetic"}, "notes_on_the_results": {"notes": ["Every transition is moved up by 1.60 eV, which makes the least direct gap 3.38 eV, as in HSE06. The band gap in HSE06 is 3.35 eV, and without phonons nothing is absorbed between the two.", "The transition across r²SCAN's least direct gap is forbidden or nearly so: its Kane energy 2|p|²/m is under 0.01 eV. The first transition at that point whose mean Kane energy is 1 eV or more lies 1.28 eV higher.", "Some polarisation reaches 1 per μm at 3.43 eV, and at 3.55 eV all of them do, a spread of 0.12 eV.", "Up to 10 eV, the mean ε₂, smoothed by 0.1 eV, has 5 peaks, of which the lowest in energy and the most prominent are 0.45 at 3.6 eV, 4.8 at 4.4 eV, 6.3 at 6.5 eV and 6.2 at 9.0 eV.", "In a magnet one shift for all transitions is crude, and those within an ion's own shell, which colour many such crystals, are missing. Its magnetic order, with its orbitals, has less symmetry than the given structure, and so adds to any difference between polarisations. Domains, or warmth, would average that part out. With Am, spin–orbit coupling could lower the edge by anything from almost nothing to about 1.2 eV, and no value from this spectrum is corrected for that. If p, d or f levels of Am form a band edge, spin–orbit coupling mixes them, which can brighten a weak or forbidden transition, though not one that parity forbids, and can shrink the spread between polarisations. r²SCAN misplaces the f levels of Gd and Am, so the transitions from or to them are unreliable.", "The order of its spins splits polarisations that the given structure makes alike, so the spread of the onsets is unsure, and the birefringence may owe something to that order.", "The remaining notes are on the crystal's structure and ground state.", "The ground state's moments on americium are the spins alone, without the orbital moments that spin–orbit coupling brings. The real moments on americium, and their order, may be quite different, or they may vanish."]}, "run_times": {"this_property": ["HSE06 single point with band energies, 2 runs (20 atoms, 25 k-points, bands at 4 k-points, spin-polarised): 3.5 to 4.2 min each on 16 vCPUs (Intel Xeon).", "PBEsol+U single point, 2 runs (20 atoms, 16 k-points, spin-polarised): 14 to 17 s each on 4 vCPUs (Intel Xeon).", "PBEsol+U search for the lowest filling of the orbitals (20 atoms, 16 k-points, spin-polarised, light settings): 64 s on 4 vCPUs (Intel Xeon).", "r²SCAN single point with independent-particle optics, 2 runs (20 atoms, 108 k-points, spin-polarised): 26 s (1 k-point for the optics, 99 empty bands) and 22 min (136 empty bands, k·p interpolation between the k-points) on 16 vCPUs (Intel Xeon).", "Together these used 8.3 vCPU-hours."]}}